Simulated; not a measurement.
{"formula": "Rh8PdPt2", "space_group": "C2/m", "property": "relaxed structure and formation energy", "method": {"name": "r²SCAN", "program": "dft", "known_error": "On alloys and other crystals with few anions or none in our tests, it missed measured formation enthalpies by 0.05 eV per atom and volumes by 1.5% on average. Its competing phases and elements may have used any of our builds. Put on one zero, their energies agreed within 0.13 meV per atom in nine of ten, but about one magnetic run in fifty ended in another state."}, "notes": ["A learned potential took the relaxation's first steps, and DFT finished it. No distortion of lower symmetry was looked for, except any that an order of spins or orbitals brings, so the crystal may be unstable against one.", "The values with spin–orbit coupling rest on a further run, with no atom moved. All the others leave it out.", "The hull is built from a list of measured and predicted phases of these elements, in the same method. Most of those were relaxed by a learned potential and then loosely by DFT, which in a few left the potential's cell as it was.", "In our tests the cohesive energies of 22 transition metals missed by 0.4 eV per atom on average, and a compound carries its elements' errors in proportion.", "The states at the Fermi level are averaged over about 0.1 eV.", "A label such as Rh1 counts that element's sites, in the structure's order.", "The formation energy is relative to fcc Rh, fcc Pd (ferromagnetic in r²SCAN, unlike the real metal; the moments lower that metal by about 10 meV per Pd atom) and fcc Pt.", "Our list of phases has no other structure of this formula, so none was compared."], "structure": {"cell": {"a": 13.825, "b": 3.834, "c": 6.071, "beta": 105.35}, "sites": [["Rh", "4i", 0.0892, 0, 0.4588], ["Rh", "4i", 0.1816, 0, 0.907], ["Rh", "4i", 0.3643, 0, 0.8211], ["Rh", "4i", 0.4559, 0, 0.276], ["Pd", "2a", 0, 0, 0], ["Pt", "4i", 0.2721, 0, 0.3595]], "relaxed_in": "r²SCAN", "before_relaxation": {"source": "a calculated one from the Alexandria database", "space_group": "C2/m", "cell": {"a": 13.961, "b": 3.876, "c": 6.134, "beta": 105.42}, "sites": [["Rh", "4i", 0.0894, 0, 0.4584], ["Rh", "4i", 0.1817, 0, 0.9073], ["Rh", "4i", 0.3641, 0, 0.8205], ["Rh", "4i", 0.4556, 0, 0.2757], ["Pd", "2a", 0, 0, 0], ["Pt", "4i", 0.2722, 0, 0.3598]]}}, "values": {"formation_energy_eV_per_atom": 0.014, "energy_above_hull_meV_per_atom": 32, "cohesive_energy_eV_per_atom": 5.35, "band_gap_eV": 0.0, "states_at_fermi_level_per_eV_per_atom": 1.46, "unenhanced_sommerfeld_coefficient_mJ_per_K2_per_mol_of_atoms": 3.44, "density_g_per_cm3": 14.13, "volume_Å3_per_atom": 14.1, "magnetic_order": "none", "formation_energy_with_spin_orbit_eV_per_atom": 0.011, "band_gap_with_spin_orbit_eV": 0.0, "states_at_fermi_level_with_spin_orbit_per_eV_per_atom": 1.45, "dimensions_of_bonding": 3, "is_polar": false, "nearest_neighbours_Å": {"Rh–Rh": 2.64, "Rh–Pt": 2.69, "Rh–Pd": 2.7}, "neighbours": {"Rh1": "8 Rh at 2.64 to 2.75 Å, 3 Pt (2 at 2.73 and 1 at 2.75 Å) and 1 Pd at 2.73 Å [cuboctahedron]", "Rh2": "8 Rh (1 at 2.68, 3 at 2.71 and 4 at 2.72 Å), 3 Pt (2 at 2.69 and 1 at 2.70 Å) and 1 Pd at 2.72 Å [cuboctahedron]", "Rh3": "2 Pd at 2.70 Å, 7 Rh at 2.70 to 2.75 Å and 3 Pt (2 at 2.71 and 1 at 2.75 Å) [cuboctahedron]", "Rh4": "9 Rh at 2.67 to 2.72 Å, 2 Pd at 2.72 Å and 1 Pt at 2.72 Å [cuboctahedron]", "Pd": "12 Rh (4 at 2.70, 6 at 2.72 and 2 at 2.73 Å) [cuboctahedron]", "Pt": "10 Rh at 2.69 to 2.75 Å and 2 Pt at 2.74 Å [cuboctahedron]"}, "shortest_distances_of_other_pairs_Å": {"Pd–Pt": 3.82, "Pd–Pd": 3.83}, "lowest_mixture_of_other_formulas": [{"formula": "Rh5Pt", "space_group": "Cmmm", "share_of_atoms": 0.818, "formation_energy_eV_per_atom": -0.017, "structure_is_from": "Alexandria"}, {"formula": "Pd3Pt", "space_group": "Cmmm", "share_of_atoms": 0.121, "formation_energy_eV_per_atom": -0.026, "structure_is_by_analogy": true}, {"formula": "Rh3Pt", "space_group": "I4/mmm", "share_of_atoms": 0.061, "formation_energy_eV_per_atom": -0.023, "structure_is_from": "the Materials Project"}], "energy_above_that_mixture_meV_per_atom": 32}, "notes_on_the_results": {"notes": ["No lower state came from starting with parallel or opposed spins."]}, "run_times": {"relaxation_and_ground_state": ["The learned potential PET-MAD, first guess at the structure, which DFT may not use (11 atoms): 14 s on 4 vCPUs (AMD EPYC).", "r²SCAN single point, 2 runs (11 atoms): 21 s (225 k-points, light settings) and 26 s (72 k-points, spin-polarised) on 4 vCPUs (Intel Xeon).", "r²SCAN single point, 22 runs (11 atoms): from 12 s to 58 s (both of those: 225 k-points, spin-polarised, light settings) on 16 vCPUs (Intel Xeon), summing to 7.9 min.", "r²SCAN relaxation, 2 runs (11 atoms, 4 steps): 14 s (240 k-points) and 23 s (600 k-points) on 16 vCPUs (Intel Xeon).", "r²SCAN single point with band energies (11 atoms, 336 k-points, bands at 404 k-points): 21 s on 16 vCPUs (Intel Xeon).", "r²SCAN single point with density of states (11 atoms, 135 k-points, 1,080-point k-mesh for the density of states): 19 s on 16 vCPUs (Intel Xeon).", "r²SCAN+SOC single point with density of states (11 atoms, 135 k-points, 1,080-point k-mesh for the density of states): 2.1 min on 16 vCPUs (Intel Xeon).", "Together these used 3.1 vCPU-hours."]}}